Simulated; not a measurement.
{"formula": "NaTlB2Br8", "space_group": "R-3", "property": "effective masses", "method": {"name": "r²SCAN+rVV10 without spin–orbit coupling or phonons, as the bare bands' conductivity masses, averaged over each edge's carriers at 300 K", "program": "The DFT code and BoltzTraP2 26.3.1"}, "notes": ["A carrier's mass is the harmonic mean over directions.", "The distance to the next band is the least at one k-point, among the states within 0.1 eV of the edge.", "Spin–orbit coupling on its heavy atoms can change the masses markedly.", "Coordinates of k are in the reciprocal axes of the conventional cell.", "The remaining notes are on the crystal's structure and ground state.", "Without spin–orbit coupling, the gap in r²SCAN+rVV10 of a halide of Tl or Pb is typically about 10% too narrow.", "With spin–orbit coupling a gap in r²SCAN+rVV10 is usually too narrow, so it needn't be nearer the real one than the gap without."], "caution": "Some of these results are doubtful; see the notes after them.", "values": {"electron_mass_mₑ": 1.5, "electron_masses_by_direction_mₑ": {"in the ab plane": 1.2, "along c": 4.0}, "electron_density_of_states_mass_mₑ": 2.2, "effective_density_of_conduction_states_at_300_K_per_cm3": 8.3e+19, "conduction_bottom_at": "near k = (0, 0, 0.8)", "distance_to_the_next_conduction_band_eV": 0.22, "hole_mass_mₑ": 6.0, "hole_masses_by_direction_mₑ": {"in the ab plane": 7.6, "along c": 4.2}, "hole_density_of_states_mass_mₑ": 12, "effective_density_of_valence_states_at_300_K_per_cm3": 1.1e+21, "valence_top_at": "zone-boundary point k = (0, 0.5, 1)", "distance_to_the_next_valence_band_eV": 0.0}, "structure": {"cell": {"a": 6.389, "c": 27.792}, "sites": [["Na", "3a", 0, 0, 0], ["Tl", "3b", 0, 0, 0.5], ["B", "6c", 0, 0, 0.2452], ["Br", "6c", 0, 0, 0.173], ["Br", "18f", 0.0193, 0.3829, 0.9359]], "relaxed_in": "r²SCAN+rVV10", "starting_structure": "a calculated one from the Alexandria database"}, "ground_state": {"method": "r²SCAN+rVV10", "program": "dft", "energy_above_hull_meV_per_atom": 5, "magnetic_order": "none"}, "notes_on_the_results": {"notes": ["HSE06 puts the conduction bottom at zone-boundary point k = (0, 0, 1.5), so the electrons' masses may differ from these.", "With spin–orbit coupling the valence top is at Γ, so the holes' masses may differ from these."], "on_the_method": {"known_error": "We have no test on bands as narrow as its holes', whose masses depend strongly on the functional, and whose real carriers often hop as small polarons."}}, "run_times": {"this_property": ["r²SCAN+rVV10 single point with band energies, 6 runs (12 atoms, 32 k-points): from 4 s (bands at 35 k-points) to 20 s (bands at 320 k-points) on 16 vCPUs, summing to 66 s.", "r²SCAN+rVV10 single point with band energies (12 atoms, 32 k-points, bands at 2 k-points): 8 s on 4 vCPUs (Intel Xeon).", "BoltzTraP2, band interpolation and Boltzmann transport (12 atoms, 11 bands, 600 irreducible k-points): 25 s on 4 vCPUs (Intel Xeon).", "Together these used 20 vCPU-minutes."]}}